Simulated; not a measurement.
{"pair": "Fe–Re", "atomic_numbers": [26, 75], "series": ["Short-range repulsion between Fe and another atom", "Short-range repulsion between Re and another atom"], "about": "The energy of two neutral atoms as they're pushed together, over that of the separate atoms in the same method. It sets how an ion scatters and slows in plasma etching, sputtering and implantation. Each value is that of the lowest electronic state found with the nuclei at rest. A real collision can be too fast to stay in that state, and can eject electrons, and in a solid the neighbours change the last few eV.", "method": "All-electron calculations in PySCF, spin-unrestricted, with scalar relativity (spin-free X2C), Gaussian nuclei, density fitting and no spin–orbit coupling. The basis is Dyall's uncontracted all-electron triple-zeta one, to which we added even-tempered diffuse functions, and d and f functions in its gaps. It has no counterpoise correction. Of the functionals, r²SCAN is the main one, and only ωB97M-V has a term for dispersion.", "search": "At each distance r²SCAN searched the spins and the numbers of filled σ, π, δ and φ orbitals, in the like double-zeta basis, with real orbitals and the symmetry C2v. It moved one electron at a time, tried the neighbouring distances' configurations and orbitals, and tried opposite spins on the two atoms. The other methods ranked up to twelve of its configurations within 2 eV of its lowest, in that basis. Its own lowest few and each of theirs were then run in the triple-zeta basis, where each method gives its lowest. They all start from r²SCAN's orbitals, so they can miss a state that it puts higher or lacks, as where Hartree–Fock would part the two spins further, or slide into another of the same symmetry. No solution's stability was tested, so one may be a saddle point, and too high. For each free atom, up to eight within 2 eV were run in every method. A d-block atom was also run from every high-spin filling of its s and d orbitals, and of their hybrids. Under about 100 eV, Hartree–Fock then made a like search of its own for the pair, and gives the lower of its two results. MP2 and CCSD(T) weren't run on that search's states.", "correlated_methods": "CCSD(T) is unrestricted MP2 in the triple-zeta basis, plus the difference between CCSD(T) and MP2 in the double-zeta one, without its highest empty orbitals. For the pair it's the lowest over the configurations that are lowest in r²SCAN, ωB97M-V or MP2. A run with an amplitude over 0.6 has broken down, and isn't counted, for the pair or for an atom. CCSD(T) also needs the same Hartree–Fock determinant in both bases. So under 100 eV it isn't given where a jump in the difference between their MP2 correlation energies suggests otherwise, as at about 0.2% of points. MP2 and CCSD(T) correlate the outer 15 of the 101 electrons, and are given only at distances where a gap still lies between those and the rest. In MP2 tests of four heavy pairs that freeze shallow shells, that raised the repulsion by up to 4% at 20 to 110 eV, and by up to 16% at a few eV.", "formulas": "ZBL, Kr–C and Molière aren't calculations of this pair. They're the general screened Coulomb formulas that simulators of sputtering and implantation use, with the last two on Firsov's screening length, as in SDTrimSP's manual (Mutzke et al., report IPP 2019-02).", "numerical_checks": "A sample of 89 pairs was searched again, about twice as widely. Atoms with open d shells are the hardest to search, and there is one such atom in 39 of those pairs, and two in 14. Of the sample's 1845 distances, the second search was over 0.05 eV lower at 5 (at worst by 0.08 eV, for Mg–La at 2.2 Å, or 4% of its energy of 2.11 eV), and the first at 4 (at worst by 0.12 eV, for Br–Zr at 2 Å, or 7.1% of its energy of -1.67 eV). At 24 test geometries of 12 pairs, a much finer grid, exact integrals on the same density, and dropping fewer nearly dependent functions each moved r²SCAN's repulsion by at most 0.004 eV, and at most 0.7%.", "lab_check": "This sort of pair hasn't been checked against measurements, which we have only for pairs of noble gases. Pairs of noble gases missed our check against 26 curves of 14 pairs, which were fitted to the scattering of fast beams between 1954 and 1974, and mostly come from one review (Leonas, Sov. Phys. Usp. 15, 266 (1973)). At the middles of those curves, from 0.4 to 78 eV, r²SCAN's closest approach is off by a mean 5.4% (the mark was 5%, the signed mean is +3.7% and the worst 13%), CCSD(T)'s by 5.4% and the ZBL formula's by 9.7%. In its changes between pairs, of a mean 0.61 Å, r²SCAN is off by 21% (the mark was a third), with the right sign in 219 of the 222 over 0.1 Å.", "doubts": ["All the methods lack spin–orbit coupling, which is strong in Re. In rough tests of six pairs with W, Pt, Pb or Bi (smeared r²SCAN without spin, in the double-zeta basis), it raised the repulsion by 8 to 48% at 2 to 5 eV, and moved it by up to 5% near 35 eV, and by at most 0.6% over 200 eV. So the last few eV are probably too low, and the free atom's spin needn't be the real one's.", "Some of these results are doubtful; see the notes after them."], "free_atoms_in_r²SCAN": {"Fe": {"spin": 4, "highest_filled_level_eV": -4.53}, "Re": {"spin": 5, "highest_filled_level_eV": -4.91}}, "energies_eV": [{"distance_Å": 0.3, "r²SCAN": 10658.4, "LDA": 10637.3, "PBE0": 10653.5, "ωB97M-V": 10658.4, "Hartree–Fock": 10664.8, "MP2": 10659.7, "CCSD(T)": 10660.6, "ZBL": 11601.8, "Kr–C": 10724.0, "Molière": 11495.8}, {"distance_Å": 0.35, "r²SCAN": 7057.1, "LDA": 7039.5, "PBE0": 7053.3, "ωB97M-V": 7057.6, "Hartree–Fock": 7063.5, "MP2": 7059.0, "CCSD(T)": 7059.9, "ZBL": 7751.1, "Kr–C": 7131.0, "Molière": 8010.0}, {"distance_Å": 0.4, "r²SCAN": 4768.6, "LDA": 4754.4, "PBE0": 4765.9, "ωB97M-V": 4768.8, "Hartree–Fock": 4774.0, "ZBL": 5361.0, "Kr–C": 4898.4, "Molière": 5752.6}, {"distance_Å": 0.45, "r²SCAN": 3320.3, "LDA": 3308.6, "PBE0": 3318.6, "ωB97M-V": 3321.1, "Hartree–Fock": 3325.7, "ZBL": 3812.0, "Kr–C": 3454.3, "Molière": 4221.0}, {"distance_Å": 0.5, "r²SCAN": 2377.6, "LDA": 2367.8, "PBE0": 2376.5, "ωB97M-V": 2379.0, "Hartree–Fock": 2382.7, "ZBL": 2772.2, "Kr–C": 2489.5, "Molière": 3146.4}, {"distance_Å": 0.6, "r²SCAN": 1279.5, "LDA": 1272.3, "PBE0": 1279.3, "ωB97M-V": 1281.6, "Hartree–Fock": 1286.4, "ZBL": 1545.0, "Kr–C": 1362.2, "Molière": 1807.7}, {"distance_Å": 0.7, "r²SCAN": 696.4, "LDA": 690.6, "PBE0": 696.5, "ωB97M-V": 698.2, "Hartree–Fock": 703.0, "ZBL": 907.6, "Kr–C": 786.0, "Molière": 1071.2}, {"distance_Å": 0.8, "r²SCAN": 386.1, "LDA": 381.8, "PBE0": 386.5, "ωB97M-V": 387.8, "Hartree–Fock": 392.7, "ZBL": 554.4, "Kr–C": 471.3, "Molière": 648.6}, {"distance_Å": 0.9, "r²SCAN": 220.5, "LDA": 216.8, "PBE0": 221.1, "ωB97M-V": 222.2, "Hartree–Fock": 227.8, "ZBL": 349.2, "Kr–C": 290.7, "Molière": 399.1}, {"distance_Å": 1.0, "r²SCAN": 128.2, "LDA": 124.5, "PBE0": 128.9, "ωB97M-V": 129.8, "Hartree–Fock": 136.6, "MP2": 129.3, "CCSD(T)": 131.4, "ZBL": 225.7, "Kr–C": 183.1, "Molière": 248.7}, {"distance_Å": 1.1, "r²SCAN": 74.36, "LDA": 70.67, "PBE0": 75.12, "ωB97M-V": 76.0, "Hartree–Fock": 83.61, "MP2": 74.32, "CCSD(T)": 77.21, "ZBL": 149.1, "Kr–C": 117.2, "Molière": 156.5}, {"distance_Å": 1.2, "r²SCAN": 42.15, "LDA": 38.55, "PBE0": 43.12, "ωB97M-V": 43.93, "Hartree–Fock": 52.69, "MP2": 40.99, "CCSD(T)": 44.73, "ZBL": 100.5, "Kr–C": 75.86, "Molière": 99.33}, {"distance_Å": 1.3, "r²SCAN": 23.05, "LDA": 19.52, "PBE0": 24.23, "ωB97M-V": 25.04, "Hartree–Fock": 34.63, "MP2": 20.35, "CCSD(T)": 25.43, "ZBL": 68.99, "Kr–C": 49.59, "Molière": 63.48}, {"distance_Å": 1.4, "r²SCAN": 11.92, "LDA": 8.452, "PBE0": 13.32, "ωB97M-V": 14.15, "Hartree–Fock": 24.11, "MP2": 8.584, "CCSD(T)": 14.26, "ZBL": 48.13, "Kr–C": 32.65, "Molière": 40.81}, {"distance_Å": 1.5, "r²SCAN": 5.595, "LDA": 2.179, "PBE0": 7.182, "ωB97M-V": 8.067, "Hartree–Fock": 17.64, "MP2": 1.968, "CCSD(T)": 7.869, "ZBL": 34.09, "Kr–C": 21.64, "Molière": 26.37}, {"distance_Å": 1.6, "r²SCAN": 2.134, "LDA": -1.243, "PBE0": 3.882, "ωB97M-V": 4.839, "Hartree–Fock": 13.23, "MP2": -0.793, "CCSD(T)": 4.361, "ZBL": 24.48, "Kr–C": 14.41, "Molière": 17.12}, {"distance_Å": 1.8, "r²SCAN": -0.4, "LDA": -3.705, "PBE0": 1.505, "ωB97M-V": 2.428, "Hartree–Fock": 7.349, "MP2": 0.706, "CCSD(T)": 1.717, "ZBL": 13.08, "Kr–C": 6.472, "Molière": 7.293}, {"distance_Å": 2.0, "r²SCAN": -1.309, "LDA": -3.597, "PBE0": -0.259, "ωB97M-V": 0.709, "Hartree–Fock": 4.206, "MP2": 1.504, "CCSD(T)": 0.392, "ZBL": 7.266, "Kr–C": 2.945, "Molière": 3.146}], "closest_approach": {"about": "The turning point of a head-on collision with that energy in the centre-of-mass frame, by interpolating each method's energies.", "values": [{"energy_eV": 1, "distance_Å": {"r²SCAN": 1.663, "LDA": 1.527, "PBE0": 1.842, "ωB97M-V": 1.952, "CCSD(T)": 1.884, "ZBL": 2.749, "Kr–C": 2.279, "Molière": 2.277}, "formulas'_errors_in_%_of_r²SCAN's_distance": {"ZBL": 65.3, "Kr–C": 37.0, "Molière": 36.9}, "of_the_methods_but_Hartree–Fock": {"spread_in_%_of_r²SCAN's_distance": 25.5, "against_ZBL": "all stop the atoms closer together"}}, {"energy_eV": 3, "distance_Å": {"r²SCAN": 1.567, "LDA": 1.483, "PBE0": 1.657, "ωB97M-V": 1.744, "MP2": 1.479, "CCSD(T)": 1.681, "ZBL": 2.322, "Kr–C": 1.995, "Molière": 2.011}, "formulas'_errors_in_%_of_r²SCAN's_distance": {"ZBL": 48.2, "Kr–C": 27.3, "Molière": 28.4}, "of_the_methods_but_Hartree–Fock": {"spread_in_%_of_r²SCAN's_distance": 17.0, "against_ZBL": "all stop the atoms closer together"}}, {"energy_eV": 10, "distance_Å": {"r²SCAN": 1.425, "LDA": 1.382, "PBE0": 1.447, "ωB97M-V": 1.461, "Hartree–Fock": 1.695, "MP2": 1.385, "CCSD(T)": 1.46, "ZBL": 1.89, "Kr–C": 1.691, "Molière": 1.726}, "formulas'_errors_in_%_of_r²SCAN's_distance": {"ZBL": 32.6, "Kr–C": 18.7, "Molière": 21.1}, "of_the_methods_but_Hartree–Fock": {"spread_in_%_of_r²SCAN's_distance": 5.5, "against_ZBL": "all stop the atoms closer together"}}, {"energy_eV": 30, "distance_Å": {"r²SCAN": 1.257, "LDA": 1.239, "PBE0": 1.263, "ωB97M-V": 1.268, "Hartree–Fock": 1.338, "MP2": 1.247, "CCSD(T)": 1.271, "ZBL": 1.538, "Kr–C": 1.42, "Molière": 1.47}, "formulas'_errors_in_%_of_r²SCAN's_distance": {"ZBL": 22.3, "Kr–C": 13.0, "Molière": 17.0}, "of_the_methods_but_Hartree–Fock": {"spread_in_%_of_r²SCAN's_distance": 2.6, "against_ZBL": "all stop the atoms closer together"}}, {"energy_eV": 100, "distance_Å": {"r²SCAN": 1.046, "LDA": 1.039, "PBE0": 1.047, "ωB97M-V": 1.049, "Hartree–Fock": 1.063, "MP2": 1.048, "CCSD(T)": 1.053, "ZBL": 1.201, "Kr–C": 1.136, "Molière": 1.199}, "formulas'_errors_in_%_of_r²SCAN's_distance": {"ZBL": 14.9, "Kr–C": 8.6, "Molière": 14.6}, "of_the_methods_but_Hartree–Fock": {"spread_in_%_of_r²SCAN's_distance": 1.3, "against_ZBL": "all stop the atoms closer together"}}, {"energy_eV": 300, "distance_Å": {"r²SCAN": 0.844, "LDA": 0.842, "PBE0": 0.845, "ωB97M-V": 0.846, "Hartree–Fock": 0.849, "ZBL": 0.934, "Kr–C": 0.893, "Molière": 0.96}, "formulas'_errors_in_%_of_r²SCAN's_distance": {"ZBL": 10.6, "Kr–C": 5.8, "Molière": 13.7}, "of_the_methods_but_Hartree–Fock": {"spread_in_%_of_r²SCAN's_distance": 0.4, "against_ZBL": "all stop the atoms closer together"}}, {"energy_eV": 1000, "distance_Å": {"r²SCAN": 0.64, "LDA": 0.639, "PBE0": 0.64, "ωB97M-V": 0.641, "Hartree–Fock": 0.641, "ZBL": 0.681, "Kr–C": 0.655, "Molière": 0.713}, "formulas'_errors_in_%_of_r²SCAN's_distance": {"ZBL": 6.4, "Kr–C": 2.3, "Molière": 11.4}, "of_the_methods_but_Hartree–Fock": {"spread_in_%_of_r²SCAN's_distance": 0.2, "against_ZBL": "all stop the atoms closer together"}}, {"energy_eV": 3000, "distance_Å": {"r²SCAN": 0.4648, "LDA": 0.4643, "PBE0": 0.4648, "ωB97M-V": 0.4649, "Hartree–Fock": 0.4651, "ZBL": 0.4873, "Kr–C": 0.4712, "Molière": 0.508}, "formulas'_errors_in_%_of_r²SCAN's_distance": {"ZBL": 4.8, "Kr–C": 1.4, "Molière": 9.4}, "of_the_methods_but_Hartree–Fock": {"spread_in_%_of_r²SCAN's_distance": 0.1, "against_ZBL": "all stop the atoms closer together"}}]}, "momentum_transfer_cross_section": {"about": "The classical scattering integral of 1 − cos θ over the impact area, at that energy in the centre-of-mass frame, by our own quadrature. A calculated curve counts only where it's positive, so the pair's attraction is left out. The nuclear stopping is the energy that the moving atom loses to one at rest, integrated over the impact area, and so is that area times half its loss in a head-on collision. It's for the elements' mean masses, and leaves out electronic stopping.", "values": [{"energy_eV": 100, "area_Å²": {"r²SCAN": 3.88, "LDA": 3.83, "PBE0": 3.87, "CCSD(T)": 3.91, "ZBL": 5.25, "Kr–C": 4.65, "Molière": 5.1}, "formulas'_errors_in_%_of_r²SCAN's_area": {"ZBL": 35.4, "Kr–C": 19.8, "Molière": 31.5}, "nuclear_stopping": {"Fe on Re": {"energy_in_the_laboratory_eV": 130, "eV_Å²": {"r²SCAN": 179.0, "ZBL": 242.0}}, "Re on Fe": {"energy_in_the_laboratory_eV": 433, "eV_Å²": {"r²SCAN": 597.0, "ZBL": 808.0}}}}, {"energy_eV": 300, "area_Å²": {"r²SCAN": 2.6, "LDA": 2.59, "PBE0": 2.6, "ZBL": 3.25, "Kr–C": 2.96, "Molière": 3.37}, "formulas'_errors_in_%_of_r²SCAN's_area": {"ZBL": 24.7, "Kr–C": 13.5, "Molière": 29.3}, "nuclear_stopping": {"Fe on Re": {"energy_in_the_laboratory_eV": 390, "eV_Å²": {"r²SCAN": 360.0, "ZBL": 449.0}}, "Re on Fe": {"energy_in_the_laboratory_eV": 1300, "eV_Å²": {"r²SCAN": 1200.0, "ZBL": 1500.0}}}}, {"energy_eV": 1000, "area_Å²": {"r²SCAN": 1.54, "LDA": 1.54, "PBE0": 1.54, "ZBL": 1.79, "Kr–C": 1.65, "Molière": 1.94}, "formulas'_errors_in_%_of_r²SCAN's_area": {"ZBL": 15.9, "Kr–C": 7.0, "Molière": 26.2}, "nuclear_stopping": {"Fe on Re": {"energy_in_the_laboratory_eV": 1300, "eV_Å²": {"r²SCAN": 711.0, "ZBL": 824.0}}, "Re on Fe": {"energy_in_the_laboratory_eV": 4334, "eV_Å²": {"r²SCAN": 2370.0, "ZBL": 2750.0}}}}, {"energy_eV": 3000, "area_Å²": {"r²SCAN": 0.861, "LDA": 0.86, "PBE0": 0.861, "ZBL": 0.952, "Kr–C": 0.887, "Molière": 1.05}, "formulas'_errors_in_%_of_r²SCAN's_area": {"ZBL": 10.5, "Kr–C": 3.0, "Molière": 21.7}, "nuclear_stopping": {"Fe on Re": {"energy_in_the_laboratory_eV": 3900, "eV_Å²": {"r²SCAN": 1190.0, "ZBL": 1320.0}}, "Re on Fe": {"energy_in_the_laboratory_eV": 13003, "eV_Å²": {"r²SCAN": 3980.0, "ZBL": 4390.0}}}}]}, "electronic_states": {"about": "In r²SCAN. The screening is the energy as a share of the bare nuclei's repulsion. The spin is the excess of electrons with one spin over those with the other, or 2S. Where S² is well over S(S + 1), the determinant mixes several spin states, and its spin needn't be the true ground state's. Other methods' spins are given where their lowest configuration's differs. A dipole is positive if the second atom's end is. The next configuration's energy is over the lowest's, and is given only where one that was run lies within 1 eV. It has to differ in its numbers of σ, π, δ or φ electrons, or of doubly filled orbitals.", "values": [{"distance_Å": 0.3, "screening": 0.114, "electrons": "35 σ, 42 π, 20 δ, 4 φ", "spin": 3, "S²": 3.76, "highest_filled_level_eV": -5.59, "dipole_D": -0.1, "starts_tried": 15}, {"distance_Å": 0.35, "screening": 0.088, "electrons": "35 σ, 42 π, 20 δ, 4 φ", "spin": 3, "S²": 3.76, "highest_filled_level_eV": -7.28, "dipole_D": 0.79, "starts_tried": 17}, {"distance_Å": 0.4, "screening": 0.0679, "electrons": "36 σ, 41 π, 20 δ, 4 φ", "spin": 1, "S²": 0.75, "highest_filled_level_eV": -4.89, "dipole_D": -1.97, "next_configuration_eV": 0.41, "starts_tried": 16}, {"distance_Å": 0.45, "screening": 0.0532, "electrons": "37 σ, 40 π, 20 δ, 4 φ", "spin": 1, "S²": 0.75, "highest_filled_level_eV": -4.56, "dipole_D": -0.13, "spin_in_other_methods": {"Hartree–Fock": 3}, "next_configuration_eV": 0.13, "starts_tried": 20}, {"distance_Å": 0.5, "screening": 0.0423, "electrons": "36 σ, 42 π, 19 δ, 4 φ", "spin": 3, "S²": 3.77, "highest_filled_level_eV": -4.18, "dipole_D": -0.79, "spin_in_other_methods": {"LDA": 1, "Hartree–Fock": 5}, "next_configuration_eV": 0.31, "starts_tried": 23}, {"distance_Å": 0.6, "screening": 0.0273, "electrons": "37 σ, 42 π, 18 δ, 4 φ", "spin": 5, "S²": 8.75, "highest_filled_level_eV": -3.73, "dipole_D": 5.16, "next_configuration_eV": 0.68, "starts_tried": 19}, {"distance_Å": 0.7, "screening": 0.0174, "electrons": "38 σ, 42 π, 17 δ, 4 φ", "spin": 3, "S²": 3.89, "highest_filled_level_eV": -4.86, "dipole_D": -0.05, "next_configuration_eV": 0.12, "starts_tried": 24}, {"distance_Å": 0.8, "screening": 0.011, "electrons": "38 σ, 42 π, 17 δ, 4 φ", "spin": 3, "S²": 3.81, "highest_filled_level_eV": -4.54, "dipole_D": -0.01, "next_configuration_eV": 0.44, "starts_tried": 23}, {"distance_Å": 0.9, "screening": 0.00707, "electrons": "38 σ, 42 π, 17 δ, 4 φ", "spin": 3, "S²": 3.83, "highest_filled_level_eV": -4.46, "dipole_D": 0.07, "next_configuration_eV": 0.33, "starts_tried": 23}, {"distance_Å": 1.0, "screening": 0.00457, "electrons": "38 σ, 41 π, 18 δ, 4 φ", "spin": 3, "S²": 3.77, "highest_filled_level_eV": -3.66, "dipole_D": -0.28, "next_configuration_eV": 0.0, "starts_tried": 25}, {"distance_Å": 1.1, "screening": 0.00291, "electrons": "39 σ, 40 π, 18 δ, 4 φ", "spin": 3, "S²": 3.76, "highest_filled_level_eV": -3.7, "dipole_D": 0.06, "spin_in_other_methods": {"Hartree–Fock": 1}, "next_configuration_eV": 0.01, "starts_tried": 21}, {"distance_Å": 1.2, "screening": 0.0018, "electrons": "39 σ, 40 π, 18 δ, 4 φ", "spin": 3, "S²": 3.76, "highest_filled_level_eV": -3.76, "dipole_D": 0.07, "next_configuration_eV": 0.28, "starts_tried": 44}, {"distance_Å": 1.3, "screening": 0.00107, "electrons": "39 σ, 40 π, 18 δ, 4 φ", "spin": 3, "S²": 3.77, "highest_filled_level_eV": -3.82, "dipole_D": 0.2, "next_configuration_eV": 0.52, "starts_tried": 41}, {"distance_Å": 1.4, "screening": 0.000594, "electrons": "39 σ, 40 π, 18 δ, 4 φ", "spin": 3, "S²": 3.78, "highest_filled_level_eV": -3.88, "dipole_D": 0.38, "next_configuration_eV": 0.69, "starts_tried": 39}, {"distance_Å": 1.5, "screening": 0.000299, "electrons": "39 σ, 40 π, 18 δ, 4 φ", "spin": 3, "S²": 3.79, "highest_filled_level_eV": -3.96, "dipole_D": 0.52, "spin_in_other_methods": {"Hartree–Fock": 1}, "next_configuration_eV": 0.73, "starts_tried": 39}, {"distance_Å": 1.6, "screening": 0.000122, "electrons": "39 σ, 40 π, 18 δ, 4 φ", "spin": 3, "S²": 3.8, "highest_filled_level_eV": -4.03, "dipole_D": 0.56, "spin_in_other_methods": {"Hartree–Fock": "1, though it failed on another state, which may be lower", "MP2": "1, though it failed on another state, which may be lower"}, "next_configuration_eV": 0.64, "starts_tried": 42}, {"distance_Å": 1.8, "screening": -2.56e-05, "electrons": "39 σ, 40 π, 18 δ, 4 φ", "spin": 3, "S²": 3.81, "highest_filled_level_eV": -4.16, "dipole_D": 0.21, "spin_in_other_methods": {"PBE0": 5, "Hartree–Fock": 1}, "next_configuration_eV": 0.21, "starts_tried": 45}, {"distance_Å": 2.0, "screening": -9.32e-05, "electrons": "39 σ, 42 π, 16 δ, 4 φ", "spin": 7, "S²": 15.87, "highest_filled_level_eV": -4.67, "dipole_D": -0.18, "spin_in_other_methods": {"LDA": 3, "Hartree–Fock": 1}, "next_configuration_eV": 0.23, "starts_tried": 46}]}, "convergence_with_the_basis": [{"distance_Å": 0.45, "r²SCAN_eV": {"double_zeta": 3361.1, "triple_zeta": 3320.3, "quadruple_zeta": 3316.5}, "triple_over_quadruple_in_%": 0.1}, {"distance_Å": 0.8, "r²SCAN_eV": {"double_zeta": 394.3, "triple_zeta": 386.1, "quadruple_zeta": 384.8}, "triple_over_quadruple_in_%": 0.3}, {"distance_Å": 1.3, "r²SCAN_eV": {"double_zeta": 23.75, "triple_zeta": 23.05, "quadruple_zeta": 22.8}, "triple_over_quadruple_in_%": 1.1}, {"distance_Å": 1.6, "r²SCAN_eV": {"double_zeta": 2.382, "triple_zeta": 2.134, "quadruple_zeta": 2.073}, "triple_over_quadruple_in_%": 2.9}], "against_VASP": {"about": "How close VASP's PAW files can come. These are other runs than those above: r²SCAN without spin and with Fermi smearing of 0.3 eV, for the pair and its atoms, so that both codes treat spin and occupations alike. The values are free energies. VASP had its PBE-made files, a cubic box of 11 Å and the stated cutoff. Its error is against PySCF with all electrons, and includes those of its frozen cores, its overlapping spheres, its cutoff and its box, and that of PySCF's basis. The box's reached 3.5% in tests with Cs, at 3 eV. VASP's error is given as a percentage only where the all-electron repulsion is over 3 eV. A null is a run that didn't converge or finish, as VASP's may not where its spheres overlap far.", "values": [{"distance_Å": 1.0, "all_electrons_eV": 122.1, "VASP_eV": {"Fe and Re at 400 eV": 53.87, "Fe_pv and Re_pv at 400 eV": 172.4, "Fe_sv_GW and Re_sv_GW at 900 eV": 151.0}, "error_in_%": {"Fe and Re at 400 eV": -55.9, "Fe_pv and Re_pv at 400 eV": 41.1, "Fe_sv_GW and Re_sv_GW at 900 eV": 23.6}}, {"distance_Å": 1.1, "all_electrons_eV": 68.27, "VASP_eV": {"Fe and Re at 400 eV": 28.16, "Fe_pv and Re_pv at 400 eV": 100.5, "Fe_sv_GW and Re_sv_GW at 900 eV": 82.33}, "error_in_%": {"Fe and Re at 400 eV": -58.7, "Fe_pv and Re_pv at 400 eV": 47.2, "Fe_sv_GW and Re_sv_GW at 900 eV": 20.6}}, {"distance_Å": 1.2, "all_electrons_eV": 36.23, "VASP_eV": {"Fe and Re at 400 eV": 13.19, "Fe_pv and Re_pv at 400 eV": 55.79, "Fe_sv_GW and Re_sv_GW at 900 eV": 42.09}, "error_in_%": {"Fe and Re at 400 eV": -63.6, "Fe_pv and Re_pv at 400 eV": 54.0, "Fe_sv_GW and Re_sv_GW at 900 eV": 16.2}}, {"distance_Å": 1.3, "all_electrons_eV": 17.2, "VASP_eV": {"Fe and Re at 400 eV": 4.789, "Fe_pv and Re_pv at 400 eV": 28.46, "Fe_sv_GW and Re_sv_GW at 900 eV": 19.35}, "error_in_%": {"Fe and Re at 400 eV": -72.2, "Fe_pv and Re_pv at 400 eV": 65.5, "Fe_sv_GW and Re_sv_GW at 900 eV": 12.5}}, {"distance_Å": 1.4, "all_electrons_eV": 6.096, "VASP_eV": {"Fe and Re at 400 eV": -0.146, "Fe_pv and Re_pv at 400 eV": 12.33, "Fe_sv_GW and Re_sv_GW at 900 eV": 6.853}, "error_in_%": {"Fe and Re at 400 eV": -102.4, "Fe_pv and Re_pv at 400 eV": 102.3, "Fe_sv_GW and Re_sv_GW at 900 eV": 12.4}}, {"distance_Å": 1.5, "all_electrons_eV": -0.208, "VASP_eV": {"Fe and Re at 400 eV": -3.222, "Fe_pv and Re_pv at 400 eV": 3.194, "Fe_sv_GW and Re_sv_GW at 900 eV": 0.1}}, {"distance_Å": 1.6, "all_electrons_eV": -3.65, "VASP_eV": {"Fe and Re at 400 eV": -5.053, "Fe_pv and Re_pv at 400 eV": -1.796, "Fe_sv_GW and Re_sv_GW at 900 eV": -3.491}}, {"distance_Å": 1.8, "all_electrons_eV": -6.168, "VASP_eV": {"Fe and Re at 400 eV": -6.467, "Fe_pv and Re_pv at 400 eV": -5.608, "Fe_sv_GW and Re_sv_GW at 900 eV": -6.107}}, {"distance_Å": 2.0, "all_electrons_eV": -6.185, "VASP_eV": {"Fe and Re at 400 eV": -6.24, "Fe_pv and Re_pv at 400 eV": -6.008, "Fe_sv_GW and Re_sv_GW at 900 eV": -6.158}}, {"distance_Å": 2.2, "all_electrons_eV": -5.376, "VASP_eV": {"Fe and Re at 400 eV": -5.368, "Fe_pv and Re_pv at 400 eV": -5.309, "Fe_sv_GW and Re_sv_GW at 900 eV": -5.358}}]}, "notes_on_the_results": {"doubts": ["At 1.6, 1.8 Å a coupled-cluster amplitude is over 0.25, so one determinant describes the pair poorly, and MP2 and CCSD(T) are less sure there.", "At 1.3, 1.4, 1.5, 1.6 Å MP2 is over 1.5 eV and over 10% from CCSD(T), so its second order isn't enough there."]}, "run_times": ["a free atom's levels in PySCF, in r²SCAN and then Hartree–Fock, to choose its frozen core, 2 runs (1 atoms): 9 to 19 s each on 16 vCPUs (AMD EPYC).", "all-electron runs of a free atom in PySCF: a search of its configurations in r²SCAN, and then LDA, PBE0, ωB97M-V, Hartree–Fock, MP2 and CCSD(T), 2 runs (1 atoms): 88 to 161 s each on 16 vCPUs (AMD EPYC).", "all-electron runs of the pair at each distance in PySCF: a search of its configurations in r²SCAN, and then LDA, PBE0, ωB97M-V, Hartree–Fock, MP2 and CCSD(T) (2 atoms): 16,726 s on 32 vCPUs (Intel Xeon).", "a search of the pair's configurations, in all-electron Hartree–Fock in PySCF (2 atoms): 5,974 s on 32 vCPUs (Intel Xeon).", "all-electron runs of a free atom in PySCF, from each high-spin filling of its s and d orbitals: r²SCAN, LDA, PBE0, ωB97M-V, Hartree–Fock, MP2 and CCSD(T), 2 runs (1 atoms): 106 to 150 s each on 16 vCPUs (AMD EPYC).", "all-electron r²SCAN single points without spin in PySCF, of the pair and its atoms (2 atoms): 368 s on 16 vCPUs (Intel Xeon)."]}